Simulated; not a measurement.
{"formula": "AuAsO4", "space_group": "C2/c", "property": "core-level binding energy in X-ray photoemission", "of": {"line": "Au 4f7/2"}, "method": {"name": "HSE06 without the valence electrons' spin–orbit coupling, with a core electron taken out of one atom in a supercell of 48 atoms, and the valence electrons relaxed (ΔSCF)", "program": "dft", "known_error": "In our tests without moments, this calculation in HSE06 put 15 measured lines of elements past Ti too low by 0.4 to 2.8 eV, so only differences between one element's crystals should be set against measurements."}, "notes": ["The hole leaves the supercell charged. The DFT code adds 0.58 eV for its periodic images, with the electrons' permittivity of 3.4 to 4.5 that it gives in r²SCAN.", "Counted from the valence band's top, an energy tells as much of that top as of the atom's charge, and a spectrum that is counted from the Fermi level would lie higher.", "The energies are the calculation's own, with no measured line to set their scale. In the supercell, the DFT code's search for a lower state of the electrons was off. Satellites, vibrations and surfaces are left out.", "The remaining notes are on the crystal's structure and ground state.", "In our tests on compounds of Rh, Ir, Pd, Pt or Au with oxygen or a halogen, the gap in r²SCAN was typically 30 to 50% narrower than HSE06's, which may itself be too wide."], "values": {"binding_energy_from_the_valence_band_top_eV": 83.22, "counted_from": "the valence band's top"}, "structure": {"cell": {"a": 8.031, "b": 5.879, "c": 7.849, "beta": 96.33}, "sites": [["Au", "4c", 0.25, 0.25, 0], ["As", "4e", 0, 0.0658, 0.25], ["O", "8f", 0.0212, 0.2291, 0.0743], ["O", "8f", 0.1808, 0.0861, 0.7826]], "relaxed_in": "r²SCAN", "starting_structure": "a calculated one from the Materials Project"}, "ground_state": {"method": "r²SCAN", "program": "dft", "energy_above_hull_meV_per_atom": 0, "magnetic_order": "none"}, "notes_on_the_results": {"notes": ["The same calculation in plain r²SCAN gives 84.78 eV. Part of that difference is the core's own, and alike in all of the element's crystals."]}, "run_times": {"this_property": ["HSE06 single point (12 atoms, 36 k-points): 15 s on 16 vCPUs (AMD EPYC).", "r²SCAN DFPT permittivity and Born charges with their ground state (12 atoms, 100 k-points, further k-points of its own for the field's response): 15 s on 16 vCPUs (AMD EPYC).", "pydefect, image-charge correction: 2 s on 4 vCPUs (AMD EPYC).", "HSE06 ΔSCF core-level binding energy from a ground state and a spin-polarised core-hole run (48 atoms, 9 k-points): 27 min on 16 vCPUs (AMD EPYC).", "r²SCAN single point (12 atoms, 36 k-points): 8 s on 4 vCPUs (AMD EPYC).", "r²SCAN ΔSCF core-level binding energy from a ground state and a spin-polarised core-hole run (48 atoms, 9 k-points): 30 s on 16 vCPUs (AMD EPYC).", "Together these used 7.5 vCPU-hours."]}}